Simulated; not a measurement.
{"material": "amorphous SiO₂/largely crystalline HfO₂ with an oxide layer of 50% Nb and 50% P", "family": "dipole layers between amorphous silica and largely crystalline hafnia", "design": {"dopant": "P", "codopant": "Nb", "share": 50}, "added_cations_1e14_per_cm2": {"Nb": 3.63, "P": 3.63}, "method": "Learned potentials made this structure. NEP89 quenched the two films, and PET-MAD relaxed them, and then, with every mass set to 25 u, melted the middle of the stack at 5000 K, held it at 3200 K for 4.5 ps, cooled it to 1400 K in 9 ps and then to 100 K, and relaxed it. r²SCAN at 500 eV (PAW, Γ point, dipole correction) then relaxed it for up to 12 steps, towards 0.12 eV/Å. Atoms tagged 0 stayed where the potentials put them, and those tagged 2 moved as one body. The undoped stacks' and crystalline oxides' values were calculated beforehand in the DFT code, with the same PAW files. A threshold shift is the vacuum step of a blank, which is the same stack with a layer of HfO₂, less this stack's. In trials with P alone, no chain of bonds joined the silica to the hafnia in 3 of 16 cells. The shift of such a cell is that of two separate faces with the oxide between them, and not of a bonded gate stack.", "check_against_measurements": "This method missed its check: for six elements, differences between mean shifts were 0.32 V off, where 0.25 was allowed and predicting no change gives 0.44. That supports a large change's direction, and not its size. The other quantities are unchecked. No measured shift was compared for Nb. No measured shift was compared for P.", "limits": "There is no silicon channel, gate metal or fixed charge, and the layer was put at the interface by hand. The potentials have no explicit long-range electrostatics. PET-MAD's energies favour large dipoles more than r²SCAN's do, so it probably exaggerates differences between layers. The slab's free faces can set its gap. The melt's height is fixed by an assumed volume for each oxide, which the added thickness mostly repeats.", "note": "This is one small glass. Its step scatters from glass to glass by 0.6 to 1.2 V, depending on the layer, so only the mean of many is a prediction. A state's shares are as the DFT code divides it among the atoms, and another division would give other shares.", "zero_of_the_shifts": "The blank only adds HfO₂ to HfO₂, which should shift nothing, yet its vacuum step lies 0.26 ± 0.05 V from that of the stack with no layer, for an unknown cause. So the zero of these shifts is unsure by about that much, and those from the blank were mostly more negative than the measured ones.", "threshold_shift_of_all_cells_V": {"mean": -0.368, "standard_error": 0.099, "cells": 125, "mean_from_the_stack_with_no_layer": -0.098}, "r2SCAN": {"vacuum_step_hafnia_less_silica_eV": -0.637, "slab_gap_eV": 2.979, "highest_filled_state_shares": {"Si": 0.0, "O": 0.95, "Hf": 0.05, "Nb": 0.0, "P": 0.0}, "lowest_empty_state_shares": {"Si": 0.01, "O": 0.32, "Hf": 0.01, "Nb": 0.65, "P": 0.02}, "threshold_shift_V": -0.968, "largest_force_left_eV_per_angstrom": 0.068, "dopants": {"Nb": {"effective_coordination_number": 4.64, "oxygen_bond_angstrom": 1.909, "share_of_its_oxygens_on_Si": 0.21, "share_of_its_oxygens_on_Hf": 0.42}, "P": {"effective_coordination_number": 3.95, "oxygen_bond_angstrom": 1.537, "share_of_its_oxygens_on_Si": 0.12, "share_of_its_oxygens_on_Hf": 0.44}}, "Si_O_Si_bridges": 44, "oxygens_on_one_Si": 8, "O_O_bonds": 0}, "structure_from_the_learned_potentials": {"cell_angstrom": [10.5, 10.5, 30.0], "elements": "Si Si O O Si O O Si O Si Si Si O O O O Si Si O O O O Si O O O O O Si O Si O O O O O Si O Si O Si O O O O O O O O O Si O Si Si Si Si O Si O O O O O Si Si O O O O O O Si O Hf O Hf O O O O O O O O O Hf O Hf Hf O O O O O O Hf Hf O Hf Hf O O O O O O Hf Hf O Hf Hf Hf O O Hf O Hf O O Hf O Hf O O Hf Hf O Hf O O O O O O Hf O O O O Hf O Hf O O O O Nb O O O O Nb O O O O O O O O Nb P O P O O P P O O Nb O", "tags": "0110000100011010001011010101101001010110101110000001011100011110110101012221211111212112122112121111211222211121222122222222121122211122112211111111111111111111111111111111", "positions_angstrom": [[4.136, 7.156, 6.273], [9.284, 6.387, 13.633], [7.427, 2.819, 11.138], [8.192, 3.64, 8.591], [0.783, 10.255, 5.925], [3.46, 0.611, 8.957], [5.888, 6.121, 8.492], [5.727, 6.238, 11.224], [10.328, 5.417, 7.87], [1.398, 2.364, 6.419], [1.23, 7.497, 5.844], [6.364, 5.288, 13.857], [7.19, 6.861, 10.882], [1.045, 3.868, 5.995], [3.36, 2.78, 10.405], [9.166, 0.664, 8.79], [3.33, 0.616, 7.35], [4.938, 7.411, 8.888], [5.528, 6.254, 12.82], [4.761, 0.127, 6.81], [7.904, 1.848, 13.542], [6.106, 3.763, 13.354], [5.347, 4.935, 7.47], [3.414, 0.443, 11.434], [4.253, 4.158, 8.379], [7.948, 5.502, 13.564], [7.31, 9.97, 7.026], [3.086, 5.277, 10.622], [8.768, 6.581, 10.73], [4.71, 5.647, 6.154], [8.54, 3.518, 10.167], [0.608, 2.029, 7.8], [0.932, 1.259, 5.29], [1.205, 0.991, 10.107], [3.703, 7.352, 7.832], [5.468, 4.688, 10.69], [5.804, 9.42, 7.094], [5.573, 1.4, 12.58], [0.725, 4.105, 13.619], [8.168, 1.87, 6.645], [10.47, 1.559, 9.224], [9.794, 10.191, 6.521], [9.56, 6.979, 12.117], [5.176, 7.59, 17.235], [2.162, 6.908, 12.627], [0.265, 6.257, 5.401], [1.03, 7.616, 7.474], [5.348, 8.243, 6.026], [2.071, 10.156, 6.943], [5.714, 8.797, 8.598], [7.937, 3.423, 7.018], [9.915, 2.686, 10.22], [8.584, 0.428, 7.268], [2.799, 1.267, 10.234], [4.065, 4.173, 10.006], [1.809, 5.871, 11.356], [6.418, 3.913, 6.841], [10.377, 4.962, 6.308], [2.784, 7.264, 5.416], [4.701, 7.282, 10.478], [1.094, 6.541, 10.051], [8.924, 4.979, 10.681], [10.467, 5.405, 14.2], [0.256, 6.779, 8.639], [6.78, 2.507, 12.608], [1.178, 4.578, 12.13], [2.973, 2.084, 6.72], [9.364, 7.306, 9.376], [0.846, 8.879, 5.074], [8.279, 0.546, 17.78], [8.918, 4.305, 6.063], [9.242, 1.921, 14.424], [3.554, 0.347, 24.862], [10.174, 7.345, 23.398], [6.04, 2.096, 23.098], [8.47, 8.868, 20.695], [6.038, 5.594, 23.106], [4.652, 7.081, 21.188], [4.432, 3.734, 18.422], [10.154, 5.792, 19.39], [9.984, 7.568, 21.298], [1.612, 9.264, 19.297], [0.789, 9.093, 23.106], [10.016, 4.023, 21.286], [0.787, 5.596, 23.112], [8.425, 5.221, 20.7], [6.49, 1.898, 19.024], [2.261, 2.096, 24.49], [5.343, 5.14, 17.196], [8.803, 3.844, 24.867], [8.764, 2.1, 22.903], [3.212, 9.87, 16.802], [0.545, 1.775, 18.909], [3.516, 2.102, 22.906], [5.989, 10.275, 16.946], [10.174, 3.845, 23.395], [3.374, 1.969, 20.788], [0.994, 8.45, 14.297], [0.402, 3.68, 19.48], [6.903, 1.827, 20.998], [6.039, 9.094, 23.103], [4.443, 9.066, 19.515], [7.264, 3.785, 21.139], [3.515, 9.093, 22.91], [3.552, 3.845, 24.865], [8.761, 5.594, 22.91], [2.26, 5.594, 24.495], [3.024, 8.998, 20.779], [2.369, 0.37, 21.218], [4.902, 2.063, 17.727], [2.26, 9.094, 24.494], [1.617, 0.369, 18.041], [8.803, 0.348, 24.857], [8.801, 7.345, 24.868], [7.509, 9.093, 24.491], [7.351, 7.205, 20.706], [10.177, 0.345, 23.39], [6.362, 3.844, 24.916], [3.512, 5.594, 22.908], [7.511, 2.096, 24.487], [3.551, 7.344, 24.863], [4.927, 0.346, 23.392], [6.364, 0.347, 24.916], [1.112, 3.843, 24.922], [3.42, 5.344, 20.859], [7.509, 5.594, 24.493], [6.398, 3.314, 16.813], [8.04, 2.563, 17.615], [1.114, 0.346, 24.916], [1.111, 7.347, 24.926], [6.361, 7.346, 24.919], [3.601, 6.056, 18.908], [5.098, 0.849, 21.243], [8.875, 3.706, 18.929], [4.923, 3.845, 23.391], [8.763, 9.091, 22.908], [4.605, 3.789, 21.306], [2.016, 7.128, 20.764], [0.789, 2.097, 23.103], [4.924, 7.343, 23.392], [6.472, 5.77, 18.679], [5.707, 7.504, 19.413], [9.636, 8.664, 19.094], [2.149, 3.708, 20.624], [5.968, 5.604, 15.347], [3.912, 2.585, 15.909], [4.106, 0.364, 13.162], [9.671, 0.32, 14.514], [8.148, 9.034, 16.438], [1.553, 6.967, 17.811], [7.127, 9.032, 18.811], [0.497, 7.476, 19.527], [0.417, 9.636, 16.794], [2.825, 1.431, 14.046], [9.045, 2.539, 15.878], [3.325, 7.702, 14.836], [1.981, 3.669, 14.632], [8.165, 0.321, 20.939], [1.68, 4.508, 18.09], [3.347, 5.568, 16.548], [9.9, 9.199, 15.393], [7.385, 9.846, 17.505], [2.932, 9.223, 12.945], [2.341, 8.056, 13.696], [10.326, 2.77, 13.552], [3.338, 1.279, 18.782], [2.5, 5.76, 17.782], [2.546, 2.361, 15.3], [5.019, 9.804, 14.438], [9.126, 7.594, 14.662], [4.462, 8.852, 16.079], [1.584, 1.686, 16.233]]}, "structure_after_r2SCAN": {"cell_angstrom": [10.5, 10.5, 30.0], "elements": "Si Si O O Si O O Si O Si Si Si O O O O Si Si O O O O Si O O O O O Si O Si O O O O O Si O Si O Si O O O O O O O O O Si O Si Si Si Si O Si O O O O O Si Si O O O O O O Si O Hf O Hf O O O O O O O O O Hf O Hf Hf O O O O O O Hf Hf O Hf Hf O O O O O O Hf Hf O Hf Hf Hf O O Hf O Hf O O Hf O Hf O O Hf Hf O Hf O O O O O O Hf O O O O Hf O Hf O O O O Nb O O O O Nb O O O O O O O O Nb P O P O O P P O O Nb O", "tags": "0110000100011010001011010101101001010110101110000001011100011110110101012221211111212112122112121111211222211121222122222222121122211122112211111111111111111111111111111111", "positions_angstrom": [[4.136, 7.156, 6.273], [9.268, 6.282, 13.605], [7.397, 2.817, 11.089], [8.192, 3.64, 8.591], [0.783, 10.255, 5.925], [3.46, 0.611, 8.957], [5.888, 6.121, 8.492], [5.729, 6.239, 11.208], [10.328, 5.417, 7.87], [1.398, 2.364, 6.419], [1.23, 7.497, 5.844], [6.345, 5.239, 13.811], [7.181, 6.872, 10.85], [1.045, 3.868, 5.995], [3.38, 2.765, 10.425], [9.166, 0.664, 8.79], [3.33, 0.616, 7.35], [4.938, 7.411, 8.888], [5.53, 6.248, 12.8], [4.761, 0.127, 6.81], [7.882, 1.885, 13.482], [6.016, 3.734, 13.284], [5.347, 4.935, 7.47], [3.432, 0.348, 11.347], [4.253, 4.158, 8.379], [7.934, 5.394, 13.491], [7.31, 9.97, 7.026], [3.095, 5.282, 10.563], [8.758, 6.582, 10.719], [4.71, 5.647, 6.154], [8.531, 3.519, 10.161], [0.608, 2.029, 7.8], [0.932, 1.259, 5.29], [1.204, 1.002, 10.112], [3.703, 7.352, 7.832], [5.478, 4.689, 10.67], [5.804, 9.42, 7.094], [5.573, 1.354, 12.502], [0.734, 4.024, 13.476], [8.168, 1.87, 6.645], [10.468, 1.564, 9.227], [9.794, 10.191, 6.521], [9.534, 6.954, 12.115], [5.131, 7.592, 17.104], [2.137, 6.836, 12.586], [0.265, 6.257, 5.401], [1.03, 7.616, 7.474], [5.348, 8.243, 6.026], [2.071, 10.156, 6.943], [5.714, 8.797, 8.598], [7.937, 3.423, 7.018], [9.908, 2.688, 10.216], [8.584, 0.428, 7.268], [2.8, 1.263, 10.23], [4.077, 4.16, 10.007], [1.806, 5.842, 11.301], [6.418, 3.913, 6.841], [10.377, 4.962, 6.308], [2.784, 7.264, 5.416], [4.698, 7.286, 10.474], [1.102, 6.55, 10.022], [8.916, 4.983, 10.655], [10.461, 5.287, 14.105], [0.256, 6.779, 8.639], [6.74, 2.497, 12.555], [1.152, 4.524, 11.99], [2.973, 2.084, 6.72], [9.366, 7.311, 9.369], [0.846, 8.879, 5.074], [8.246, 0.545, 17.55], [8.918, 4.305, 6.063], [9.262, 1.876, 14.295], [3.416, 0.473, 24.614], [10.036, 7.471, 23.151], [5.902, 2.222, 22.851], [8.418, 8.975, 20.442], [5.9, 5.72, 22.858], [4.53, 7.196, 20.963], [4.391, 3.64, 18.244], [10.062, 5.891, 19.123], [9.942, 7.732, 21.036], [1.533, 9.347, 19.056], [0.651, 9.219, 22.858], [9.859, 4.142, 21.022], [0.648, 5.722, 22.864], [8.232, 5.302, 20.368], [6.484, 1.892, 18.83], [2.123, 2.222, 24.243], [5.304, 5.086, 17.128], [8.664, 3.97, 24.619], [8.625, 2.226, 22.655], [3.141, 9.915, 16.603], [0.378, 1.87, 18.641], [3.378, 2.228, 22.659], [5.899, 10.347, 16.785], [10.036, 3.971, 23.148], [3.277, 2.094, 20.531], [0.912, 8.436, 14.122], [0.27, 3.786, 19.245], [6.845, 1.907, 20.814], [5.901, 9.22, 22.855], [4.39, 9.156, 19.287], [7.122, 3.87, 20.906], [3.376, 9.219, 22.662], [3.414, 3.971, 24.617], [8.622, 5.72, 22.662], [2.122, 5.72, 24.247], [2.943, 9.103, 20.526], [2.28, 0.487, 20.942], [4.891, 1.96, 17.539], [2.122, 9.22, 24.246], [1.501, 0.466, 17.828], [8.664, 0.474, 24.609], [8.663, 7.471, 24.621], [7.371, 9.219, 24.243], [7.272, 7.33, 20.52], [10.039, 0.471, 23.142], [6.223, 3.97, 24.668], [3.373, 5.72, 22.661], [7.373, 2.222, 24.239], [3.413, 7.47, 24.616], [4.789, 0.472, 23.144], [6.226, 0.473, 24.668], [0.973, 3.969, 24.674], [3.242, 5.448, 20.652], [7.371, 5.72, 24.246], [6.368, 3.273, 16.642], [8.018, 2.568, 17.428], [0.976, 0.472, 24.669], [0.973, 7.473, 24.678], [6.223, 7.472, 24.671], [3.575, 6.019, 18.676], [5.001, 0.979, 20.994], [8.747, 3.833, 18.689], [4.785, 3.971, 23.143], [8.625, 9.217, 22.66], [4.46, 3.925, 21.069], [1.934, 7.217, 20.489], [0.651, 2.223, 22.855], [4.786, 7.469, 23.145], [6.438, 5.766, 18.615], [5.632, 7.571, 19.244], [9.558, 8.739, 18.811], [2.006, 3.808, 20.386], [5.978, 5.572, 15.3], [3.925, 2.494, 15.719], [4.133, 0.265, 13.058], [9.62, 0.264, 14.315], [7.994, 9.065, 16.186], [1.57, 7.012, 17.571], [7.058, 9.08, 18.598], [0.419, 7.563, 19.25], [0.322, 9.644, 16.603], [2.818, 1.347, 13.872], [9.107, 2.519, 15.743], [3.217, 7.672, 14.782], [2.047, 3.625, 14.418], [8.153, 0.432, 20.702], [1.586, 4.552, 17.842], [3.337, 5.512, 16.34], [9.81, 9.153, 15.231], [7.305, 9.884, 17.292], [2.913, 9.154, 12.841], [2.28, 8.022, 13.61], [10.367, 2.673, 13.398], [3.228, 1.322, 18.535], [2.46, 5.765, 17.542], [2.562, 2.311, 15.1], [5.038, 9.682, 14.306], [9.122, 7.428, 14.699], [4.386, 8.839, 15.956], [1.54, 1.695, 16.01]]}, "run_times": ["melt and quench of 2 cells with the learned potential PET-MAD, 64 runs (172 atoms): 2,159 to 6,848 s each on 4 vCPUs (AMD EPYC, Intel Xeon).", "r²SCAN relaxation, 127 runs (172 atoms): 137 to 785 s each on 16 vCPUs (AMD EPYC, Intel Xeon).", "HSE06 single point, 4 runs (172 atoms): 536 to 922 s each on 16 vCPUs (AMD EPYC, Intel Xeon)."]}